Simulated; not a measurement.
{"material": "Ag(111) on Nb₂C(0001) (anti-CdI₂ structure)", "family": "metal films on conducting carbides and nitrides", "design": {"metal": "Ag(111)", "substrate": "Nb2C(0001)"}, "interface": "Ag(111) on Nb₂C(0001) (anti-CdI₂ structure)", "metal_structure": "fcc", "model": "A clean film on a clean face, at 0 K. It is strained to a common cell with at least six of its atoms to a layer, and never to a smaller one or a multiple of that, even where the two lattices match, so it usually meets the face at many different sites. The work of adhesion is the work to part them, or twice the metal's surface energy if that is less. The contact angle follows from it by the Young–Dupré equation.", "method": "r²SCAN+rVV10 with PAW at 450 eV, in the DFT code. The learned potential PET-MAD searched for the face's reconstruction and the film's placing, and DFT relaxed the lowest that it found, with the ceramic's lower half held and the film's outer layers rigid. There is no dipole correction. Each material's crystal and surface energy, and an insulator's band edges, were calculated once beforehand, and aren't among this design's timed runs.", "check_against_measurements": {"summary": "The work of adhesion was compared with published wetting, mostly read at second hand (Samsonov 1980, Xiao 1996, Nicholas 1998, Frage 2002, and others). Nearly all is of liquid drops, whose works were divided by 0.78, the median ratio of the liquids' measured tensions to the calculated surface energies. Only six pairs on these crystals were scored, too few for a verdict. Changes between Ag, Cu, Co and Ni on TiN were 0.89 J/m² off, against 1.68 for predicting none. The one change of substrate was 2.7 J/m² off, against a single doubtful angle for Co on ZrN, so the least change is supported only for a change of metal. On TiN and TiC, Ag, Cu, Co and Sn came out 0.5 to 1.2 J/m² too high. Pairs that reacted in the laboratory or were disputed were left out, though some are allowed here, such as Co on TiC. The angle was not scored, and the height is unchecked. Those six are all on the rock salt structure. Two that were found later, Cu on Mo₂C and Ag on Ti₂SnC, were missed by 0.1 and 0.2 J/m². The second was calculated to wet fully, so its value is just twice silver's surface energy. The other structures are unchecked, as are films of Sb, Bi and compounds.", "properties": {"work of adhesion": {"bar": "missed, with an error in a change of 1.30 J/m² where at most 0.45 was allowed, on 4 independent changes where 8 were needed", "least_change_taken_as_resolved": "1.5 J/m²"}}}, "work_of_adhesion_J_per_m2": 2.48, "work_to_part_J_per_m2": 3.15, "work_to_part_before_sides_relax_J_per_m2": 3.25, "work_to_part_by_PET_MAD_J_per_m2": 2.89, "given_back_as_sides_relax_J_per_m2": {"film": 0.08, "ceramic": 0.02}, "contact_angle_degrees": 0, "metal_surface_energy_J_per_m2": 1.24, "ceramic_surface_energy_mean_of_both_faces_J_per_m2": 2.88, "first_layer_above_highest_ceramic_atom_angstrom": 2.5, "first_layer_to_nearest_ceramic_atom": {"Ag–Nb": {"least_angstrom": 2.75, "mean_angstrom": 2.82, "film_atoms": 12, "film_atoms_near_the_least": 12, "near_means_within_angstrom": 0.35}, "Ag–C": {"least_angstrom": 3.67, "mean_angstrom": 3.88, "film_atoms": 12, "film_atoms_near_the_least": 11, "near_means_within_angstrom": 0.35}}, "in_the_top_angstrom_of_a_cell_of_the_bare_face": "1 Nb", "area_angstrom2": 84.7, "film_principal_strains": [0.0441, -0.0603], "angle_as_laid_between_film_shortest_in_plane_bond_and_face_shortest_repeat_degrees": 27.5, "k_mesh": [5, 2, 1], "crystals": ["Nb₂C is indexed in P-3m1, with a = 3.127 Å, c = 4.972 Å, as DFT relaxed it. It started from the Materials Project's entry mp-2318, which PET-MAD relaxed first."], "structure_relaxed_by_PET_MAD": {"cell_angstrom": [[-0.0, 5.416, 0.0], [-15.635, 0.0, 0.0], [0.0, 0.0, 28.15]], "elements": ["Nb", "Nb", "Nb", "Nb", "Nb", "Nb", "Nb", "Nb", "Nb", "Nb", "C", "C", "C", "C", "C", "C", "C", "C", "C", "C", "Nb", "Nb", "Nb", "Nb", "Nb", "Nb", "Nb", "Nb", "Nb", "Nb", "Nb", "Nb", "Nb", "Nb", "Nb", "Nb", "Nb", "Nb", "Nb", "Nb", "C", "C", "C", "C", "C", "C", "C", "C", "C", "C", "Nb", "Nb", "Nb", "Nb", "Nb", "Nb", "Nb", "Nb", "Nb", "Nb", "Ag", "Ag", "Ag", "Ag", "Ag", "Ag", "Ag", "Ag", "Ag", "Ag", "Ag", "Ag", "Ag", "Ag", "Ag", "Ag", "Ag", "Ag", "Ag", "Ag", "Ag", "Ag", "Ag", "Ag", "Ag", "Ag", "Ag", "Ag", "Ag", "Ag", "Ag", "Ag", "Ag", "Ag", "Ag", "Ag", "Ag", "Ag", "Ag", "Ag", "Ag", "Ag", "Ag", "Ag", "Ag", "Ag", "Ag", "Ag"], "positions_angstrom": [[-10.944, 0.903, 5.5], [-12.508, 3.611, 5.5], [-7.817, 0.903, 5.5], [-9.381, 3.611, 5.5], [-4.69, 0.903, 5.5], [-6.254, 3.611, 5.5], [-1.564, 0.903, 5.5], [-3.127, 3.611, 5.5], [-14.071, 0.903, 5.5], [-0.0, 3.611, 5.5], [-12.508, 0.0, 6.696], [-14.071, 2.708, 6.696], [-9.381, 0.0, 6.696], [-10.944, 2.708, 6.696], [-6.254, 0.0, 6.696], [-7.817, 2.708, 6.696], [-3.127, 0.0, 6.696], [-4.69, 2.708, 6.696], [0.0, 0.0, 6.696], [-1.563, 2.708, 6.696], [-12.508, 1.805, 7.938], [-14.071, 4.513, 7.938], [-9.381, 1.805, 7.938], [-10.944, 4.513, 7.938], [-6.254, 1.805, 7.938], [-7.817, 4.513, 7.938], [-3.127, 1.805, 7.938], [-4.69, 4.513, 7.938], [0.0, 1.805, 7.938], [-1.564, 4.513, 7.938], [-10.941, 0.903, 10.488], [-12.51, 3.608, 10.486], [-7.822, 0.904, 10.488], [-9.382, 3.614, 10.477], [-4.685, 0.91, 10.481], [-6.254, 3.608, 10.486], [-1.565, 0.904, 10.489], [-3.134, 3.622, 10.487], [-14.079, 0.91, 10.481], [0.005, 3.622, 10.488], [-12.493, -0.004, 11.7], [-14.08, 2.719, 11.734], [-9.382, 0.007, 11.731], [-10.959, 2.701, 11.724], [-6.271, -0.004, 11.7], [-7.806, 2.702, 11.726], [-3.129, 0.006, 11.745], [-4.685, 2.719, 11.733], [-0.001, 0.006, 11.745], [-1.565, 2.709, 11.694], [-12.544, 1.776, 12.946], [-14.035, 4.55, 12.951], [-9.382, 1.844, 12.942], [-10.925, 4.494, 12.959], [-6.218, 1.775, 12.947], [-7.84, 4.497, 12.96], [-3.112, 1.827, 12.962], [-4.727, 4.549, 12.949], [-15.652, 1.824, 12.961], [-1.564, 4.484, 12.944], [-9.374, 3.732, 15.42], [-9.372, 6.402, 15.571], [-12.013, 5.369, 15.44], [-14.652, 3.672, 15.517], [-11.933, 8.097, 15.509], [-14.544, 6.4, 15.446], [-17.187, 5.334, 15.577], [-19.738, 3.658, 15.512], [-17.193, 8.002, 15.417], [-19.827, 6.384, 15.45], [-6.729, 5.366, 15.438], [-6.818, 8.094, 15.51], [-7.796, 3.885, 17.894], [-7.755, 6.584, 17.902], [-10.406, 5.144, 17.901], [-12.992, 3.874, 17.891], [-10.368, 7.86, 17.899], [-12.987, 6.585, 17.88], [-15.57, 5.14, 17.911], [-18.184, 3.862, 17.9], [-15.612, 7.839, 17.892], [-18.224, 6.578, 17.909], [-20.806, 5.14, 17.879], [-20.811, 7.85, 17.889], [-6.157, 3.813, 20.297], [-6.157, 6.521, 20.297], [-8.763, 5.167, 20.297], [-11.369, 3.813, 20.297], [-8.763, 7.875, 20.297], [-11.369, 6.521, 20.297], [-13.974, 5.167, 20.297], [-16.58, 3.813, 20.297], [-13.974, 7.875, 20.297], [-16.58, 6.521, 20.297], [-19.186, 5.167, 20.297], [-19.186, 7.875, 20.297], [-9.632, 3.813, 22.65], [-9.632, 6.521, 22.65], [-12.237, 5.167, 22.65], [-14.843, 3.813, 22.65], [-12.237, 7.875, 22.65], [-14.843, 6.521, 22.65], [-17.449, 5.167, 22.65], [-20.055, 3.813, 22.65], [-17.449, 7.875, 22.65], [-20.055, 6.521, 22.65], [-7.026, 5.167, 22.65], [-7.026, 7.875, 22.65]]}, "structure_relaxed_by_DFT": {"cell_angstrom": [[-0.0, 5.416, 0.0], [-15.635, 0.0, 0.0], [0.0, 0.0, 28.15]], "elements": ["Nb", "Nb", "Nb", "Nb", "Nb", "Nb", "Nb", "Nb", "Nb", "Nb", "C", "C", "C", "C", "C", "C", "C", "C", "C", "C", "Nb", "Nb", "Nb", "Nb", "Nb", "Nb", "Nb", "Nb", "Nb", "Nb", "Nb", "Nb", "Nb", "Nb", "Nb", "Nb", "Nb", "Nb", "Nb", "Nb", "C", "C", "C", "C", "C", "C", "C", "C", "C", "C", "Nb", "Nb", "Nb", "Nb", "Nb", "Nb", "Nb", "Nb", "Nb", "Nb", "Ag", "Ag", "Ag", "Ag", "Ag", "Ag", "Ag", "Ag", "Ag", "Ag", "Ag", "Ag", "Ag", "Ag", "Ag", "Ag", "Ag", "Ag", "Ag", "Ag", "Ag", "Ag", "Ag", "Ag", "Ag", "Ag", "Ag", "Ag", "Ag", "Ag", "Ag", "Ag", "Ag", "Ag", "Ag", "Ag", "Ag", "Ag", "Ag", "Ag", "Ag", "Ag", "Ag", "Ag", "Ag", "Ag", "Ag", "Ag"], "positions_angstrom": [[-10.944, 0.903, 5.5], [-12.508, 3.611, 5.5], [-7.817, 0.903, 5.5], [-9.381, 3.611, 5.5], [-4.69, 0.903, 5.5], [-6.254, 3.611, 5.5], [-1.564, 0.903, 5.5], [-3.127, 3.611, 5.5], [-14.071, 0.903, 5.5], [-0.0, 3.611, 5.5], [-12.508, 0.0, 6.696], [-14.071, 2.708, 6.696], [-9.381, 0.0, 6.696], [-10.944, 2.708, 6.696], [-6.254, 0.0, 6.696], [-7.817, 2.708, 6.696], [-3.127, 0.0, 6.696], [-4.69, 2.708, 6.696], [0.0, 0.0, 6.696], [-1.563, 2.708, 6.696], [-12.508, 1.805, 7.938], [-14.071, 4.513, 7.938], [-9.381, 1.805, 7.938], [-10.944, 4.513, 7.938], [-6.254, 1.805, 7.938], [-7.817, 4.513, 7.938], [-3.127, 1.805, 7.938], [-4.69, 4.513, 7.938], [0.0, 1.805, 7.938], [-1.564, 4.513, 7.938], [-10.944, 0.904, 10.452], [-12.507, 3.607, 10.453], [-7.819, 0.904, 10.451], [-9.381, 3.612, 10.442], [-4.684, 0.906, 10.443], [-6.256, 3.606, 10.453], [-1.564, 0.9, 10.452], [-3.135, 3.617, 10.447], [-14.079, 0.907, 10.443], [0.007, 3.618, 10.448], [-12.499, -0.002, 11.659], [-14.076, 2.715, 11.696], [-9.382, 0.01, 11.687], [-10.954, 2.699, 11.69], [-6.263, -0.003, 11.657], [-7.808, 2.7, 11.692], [-3.127, -0.001, 11.707], [-4.688, 2.715, 11.696], [-0.002, -0.001, 11.708], [-1.564, 2.713, 11.644], [-12.544, 1.774, 12.898], [-14.036, 4.55, 12.899], [-9.382, 1.842, 12.893], [-10.927, 4.501, 12.893], [-6.22, 1.77, 12.898], [-7.834, 4.505, 12.893], [-3.104, 1.83, 12.896], [-4.727, 4.548, 12.899], [-15.658, 1.827, 12.896], [-1.566, 4.475, 12.897], [-9.37, 3.704, 15.306], [-9.361, 6.368, 15.492], [-12.02, 5.343, 15.355], [-14.634, 3.664, 15.447], [-11.915, 8.072, 15.443], [-14.538, 6.394, 15.351], [-17.174, 5.364, 15.494], [-19.735, 3.661, 15.444], [-17.19, 8.03, 15.315], [-19.832, 6.39, 15.352], [-6.72, 5.348, 15.353], [-6.814, 8.077, 15.443], [-7.809, 3.873, 17.782], [-7.752, 6.569, 17.801], [-10.415, 5.139, 17.789], [-12.991, 3.86, 17.79], [-10.362, 7.858, 17.796], [-12.996, 6.571, 17.777], [-15.569, 5.149, 17.802], [-18.181, 3.857, 17.799], [-15.627, 7.845, 17.784], [-18.23, 6.575, 17.791], [-20.813, 5.147, 17.776], [-20.81, 7.857, 17.79], [-6.157, 3.822, 20.151], [-6.157, 6.53, 20.151], [-8.763, 5.176, 20.151], [-11.369, 3.822, 20.151], [-8.763, 7.884, 20.151], [-11.369, 6.53, 20.151], [-13.975, 5.176, 20.151], [-16.58, 3.822, 20.151], [-13.975, 7.884, 20.151], [-16.58, 6.53, 20.151], [-19.186, 5.176, 20.151], [-19.186, 7.884, 20.151], [-9.632, 3.822, 22.504], [-9.632, 6.53, 22.504], [-12.237, 5.176, 22.504], [-14.843, 3.822, 22.504], [-12.237, 7.884, 22.504], [-14.843, 6.53, 22.504], [-17.449, 5.176, 22.504], [-20.055, 3.822, 22.504], [-17.449, 7.884, 22.504], [-20.055, 6.53, 22.504], [-7.026, 5.176, 22.504], [-7.026, 7.884, 22.504]]}, "work_of_adhesion_is_capped": "The calculated work to part is larger than the metal's own work of cohesion, so the work of adhesion is the latter. The work to part is the interface's, and a margin of under about 0.1 J/m² doesn't settle which would break first.", "run_times": ["search of a film's placings with PET-MAD (108 atoms): 46 s on 16 vCPUs (Intel Xeon).", "r²SCAN+rVV10 relaxation of a slab, 5 runs (48 to 108 atoms): 102 to 313 s each on 16 vCPUs (AMD EPYC, Intel Xeon)."]}